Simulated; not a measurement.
{"formula": "Ag7PS6", "space_group": "P2_13", "property": "point defect", "of": {"defect": "interstitial H"}, "method": {"name": "r²SCAN supercell at one k-point, searched from several starting structures in PBEsol, corrected for its size, and set against HSE06's band edges", "program": "VASP 6.6.1, with our DFT code for the band edges and the permittivity, and pydefect 0.10.1 for the correction"}, "notes": ["Charges from +1 to −1 were calculated, in a supercell of 56 atoms whose images lie 10.4 Å apart. There, at one mean-value k-point, away from Γ, VASP relaxed twelve defect structures with PBEsol, and then, with r²SCAN, the best at each charge that the defect held. A relaxation stops, often at its first step in the second functional, once it is predicted to gain under 4 meV more in the first or 8 meV in the second, and that gain is counted. One that runs out of steps may have up to 50 meV left. The size correction (after Kumagai and Oba) uses a static permittivity of 15.8.", "Only its likeliest places were calculated, so a lower one may have been missed. Only the nearest neighbours are listed, so longer bonds may be left out.", "The remaining notes are on the crystal's structure and ground state.", "r²SCAN puts Cu's and Ag's filled d levels too high, so such a compound's gap is typically 0.6 to 1.1 eV too narrow, and can close."], "caution": "Some of these results are doubtful; see the notes after them.", "structure": {"cell": {"a": 10.433}, "sites": [["Ag", "4a", 0.0983, 0.0983, 0.0983], ["Ag", "12b", 0.016, 0.3499, 0.3226], ["Ag", "12b", 0.0265, 0.762, 0.7608], ["P", "4a", 0.4982, 0.4982, 0.4982], ["S", "4a", 0.2317, 0.2317, 0.2317], ["S", "4a", 0.6132, 0.6132, 0.6132], ["S", "4a", 0.9655, 0.9655, 0.9655], ["S", "12b", 0.1065, 0.6219, 0.1153]], "relaxed_in": "r²SCAN", "starting_structure": "a calculated one from the Materials Project"}, "values": {"host_band_gap_eV": 1.97, "stable_charges": [1, -1], "transition_levels": [{"charges": "+1/-1", "above_valence_band_eV": 1.48, "below_conduction_band_eV": 0.48}], "formation_energy_with_fermi_level_at_valence_band_top_eV": {"+1": -0.13, "-1": 2.83}, "formation_energy_with_fermi_level_in_mid_gap_eV": 0.85, "growth_for_these_energies": {"favours_the_defect": "most", "chemical_potentials_from_elements_at_0_K_eV": {"H": -0.71}, "in_equilibrium_with": ["H₂ gas at 1000 K and 1 bar"]}}, "ground_state": {"method": "r²SCAN", "program": "our DFT code", "energy_above_hull_meV_per_atom": 0, "magnetic_order": "none"}, "notes_on_the_results": {"notes": ["Aligned by the mean electrostatic potential, HSE06's valence-band top lies 0.50 eV below r²SCAN's, and its conduction-band bottom 0.15 eV above r²SCAN's, whose gap is 1.32 eV with the supercell's settings. Unless it is said below, a deep level stays put while those edges move, so its depth changes by that edge's shift.", "The level (+1/−1) takes more than one electron at once (negative U), and there the charge 0 lies 0.47 eV higher by a hydrogen-like estimate.", "At a charge of +1, it has 1 S at 1.37 Å, and one Ag atom has moved 1.2 Å off its site. At a charge of −1, it has 1 S at 1.37 Å, and one S atom has moved 0.9 Å towards it.", "At a charge of −1 at least one starting structure didn't settle, or rearranged the whole cell, and is left out.", "H is bonded at −1 as it is at +1, so it isn't a hydride there, and the two electrons are on the host.", "H₂ is taken as no richer than at 1000 K and 1 bar, and all else is at 0 K. Steam and hydrogen's other gaseous compounds are counted only as solids at 0 K, so in a crystal that hydrogen reduces easily the true formation energy is higher. With the Fermi level less than 0.13 eV above the valence-band top its energy is below zero, so it would form until it had pushed the Fermi level back."], "on_the_method": {"known_error": "This sort of defect wasn't checked systematically, but donors' levels deeper than 0.1 eV were 0.4 eV from measured ones on average, and anion vacancies' 0.6 eV; formation energies were 0.5 eV off for Schottky and Frenkel pairs, nearly all in halides, and a like calculation of neutral oxygen vacancies was 0.8 eV off."}}, "run_times": {"this_property": ["Our DFT code, r²SCAN single point (56 atoms, 3×3×3 k-mesh): 22 s on 16 vCPUs (AMD EPYC).", "Our DFT code, HSE06 single point with band energies (56 atoms, 4 k-points, bands at 2 k-points): 5.5 min on 32 vCPUs (AMD EPYC).", "Our DFT code, r²SCAN single point with band energies (56 atoms, 3×3×3 k-mesh, bands at 4 k-points): 27 s on 16 vCPUs (AMD EPYC).", "Our DFT code, r²SCAN DFPT Γ-point phonons, permittivity and Born charges with their ground state (56 atoms, 3×3×3 k-mesh, further k-points of its own for the field's response): 13 min on 16 vCPUs (AMD EPYC).", "Our DFT code, r²SCAN DFPT Γ-point phonons with their ground state (56 atoms, 5×5×5 k-mesh): 32 min on 16 vCPUs (AMD EPYC).", "pydefect, finite-size charge corrections, 12 runs: 2 to 3 s each on 4 vCPUs (AMD EPYC), summing to 28 s.", "Its runs, timed or not, include those on the perfect crystal, and any on an element, but not those behind its hull of competing phases."]}}